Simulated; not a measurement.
{"formula": "Mg3Ir", "space_group": "P6_3cm", "property": "relaxed structure and formation energy", "method": {"name": "r²SCAN", "program": "our DFT code", "known_error": "On alloys and other crystals with few anions or none in our tests, it missed measured formation enthalpies by 0.05 eV per atom and volumes by 1.5% on average. Its competing phases and elements may have used one too. Put on one zero, their energies agreed within 0.13 meV per atom in nine of ten, but about one magnetic run in fifty ended in another state."}, "notes": ["A learned potential took the relaxation's first steps, and DFT finished it. No distortion of lower symmetry was looked for, except any that an order of spins or orbitals brings, so the crystal may be unstable against one.", "The values with spin–orbit coupling rest on a further run, with no atom moved. All the others leave it out. In our tests on six compounds, our DFT code and VASP differed by 0.01 eV per atom on average in the coupling's effect on the formation energy.", "The hull is built from a list of measured and predicted phases of these elements, in the same method. Most of those were relaxed by a learned potential and then loosely by DFT, which in a few left the potential's cell as it was.", "In our tests the cohesive energies of 22 transition metals missed by 0.4 eV per atom on average, and a compound carries its elements' errors in proportion.", "The states at the Fermi level are averaged over about 0.1 eV.", "A label such as Mg1 counts that element's sites, in the structure's order.", "The formation energy is relative to hcp Mg and fcc Ir."], "values": {"formation_energy_eV_per_atom": -0.351, "energy_above_hull_meV_per_atom": 0, "cohesive_energy_eV_per_atom": 3.41, "band_gap_eV": 0.0, "states_at_fermi_level_per_eV_per_atom": 0.34, "unenhanced_sommerfeld_coefficient_mJ_per_K2_per_mol_of_atoms": 0.81, "density_g_per_cm3": 6.02, "volume_Å3_per_atom": 18.27, "magnetic_order": "none", "formation_energy_with_spin_orbit_eV_per_atom": -0.334, "band_gap_with_spin_orbit_eV": 0.0, "states_at_fermi_level_with_spin_orbit_per_eV_per_atom": 0.36, "dimensions_of_bonding": 3, "is_polar": true, "nearest_neighbours_Å": {"Mg–Ir": 2.64}, "neighbours": {"Mg1": "3 Ir at 2.64 Å and 9 Mg (3 at 2.98, 3 at 3.04 and 3 at 3.12 Å) [distorted icosahedron]", "Mg2": "3 Ir at 2.66 Å and 9 Mg (3 at 3.00, 3 at 3.04 and 3 at 3.42 Å)", "Mg3": "3 Ir (1 at 2.73 and 2 at 2.80 Å) and 8 Mg at 2.87 to 3.12 Å", "Mg4": "4 Ir (1 at 2.72, 1 at 2.74 and 2 at 3.10 Å) and 9 Mg (7 at 2.87 to 3.04 and 2 at 3.42 Å)", "Ir": "10 Mg at 2.64 to 3.10 Å"}, "lowest_mixture_of_other_formulas": [{"formula": "Mg5Ir2", "space_group": "P6_3/mmc", "share_of_atoms": 0.729, "formation_energy_eV_per_atom": -0.35, "structure_is_by_analogy": true}, {"formula": "Mg11Ir2", "space_group": "I-43m", "share_of_atoms": 0.271, "formation_energy_eV_per_atom": -0.241, "structure_is_by_analogy": true}], "energy_above_that_mixture_meV_per_atom": -30}, "measured": ["Measured on Mg3Ir (P63/mmc): volume 18.43 Å³/atom (diffraction)."], "structure": {"cell": {"a": 7.856, "c": 8.204}, "sites": [["Mg", "2a", 0, 0, 0], ["Mg", "4b", "1/3", "2/3", 0.1095], ["Mg", "6c", 0.2872, 0, 0.2368], ["Mg", "6c", 0.3714, 0, 0.8961], ["Ir", "6c", 0.3282, 0, 0.567]], "relaxed_in": "r²SCAN", "before_relaxation": {"source": "a calculated one from the Materials Project", "space_group": "P6_3cm", "cell": {"a": 7.858, "c": 8.172}, "sites": [["Mg", "2a", 0, 0, 0], ["Mg", "4b", "1/3", "2/3", 0.107], ["Mg", "6c", 0.2891, 0, 0.2357], ["Mg", "6c", 0.3695, 0, 0.8953], ["Ir", "6c", 0.3286, 0, 0.5664]]}}, "notes_on_the_results": {"notes": ["Another structure of this formula, one from the Materials Project in space group P6_3/mmc, lies 17 meV per atom above the crystal.", "The relaxed crystal is itself among the listed phases, one from the Materials Project, and the Materials Project or the COD lists a sample in its space group.", "No moments survive from a start with parallel spins."]}, "run_times": {"relaxation_and_ground_state": ["Our DFT code, r²SCAN single point, 2 runs (24 atoms): 13 s (5×5×5 k-mesh, light settings) and 26 s (3×3×3 k-mesh, spin-polarised) on 4 vCPUs (AMD EPYC).", "Our DFT code, r²SCAN single point, 2 runs (24 atoms): 18 s (294 k-points) and 18 s (5×5×5 k-mesh, spin-polarised, light settings) on 16 vCPUs (AMD EPYC).", "Our DFT code, r²SCAN relaxation (24 atoms, 5×5×5 k-mesh, 4 steps): 16 s on 16 vCPUs (AMD EPYC).", "Our DFT code, r²SCAN single point with band energies (24 atoms, 5×5×5 k-mesh, bands at 72 k-points): 20 s on 16 vCPUs (AMD EPYC).", "Our DFT code, r²SCAN single point with density of states (24 atoms, 4×4×4 k-mesh, 8×8×8 k-mesh for the density of states): 17 s on 16 vCPUs (AMD EPYC).", "Our DFT code, r²SCAN+SOC single point with density of states (24 atoms, 4×4×4 k-mesh, 8×8×8 k-mesh for the density of states): 88 s on 16 vCPUs (AMD EPYC).", "Together these used 50 vCPU-minutes."]}}